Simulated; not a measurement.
{"formula": "SrAg2Si2", "space_group": "I4/mmm", "property": "electron–phonon coupling and superconductivity", "method": {"name": "Harmonic phonons and their coupling to the electrons by linear response in r²SCAN, without spin–orbit coupling, and then the isotropic Eliashberg equations, with an assumed μ* of 0.13, the conventional value (arXiv:cond-mat/9604124), which we take at the phonons' root mean square energy", "program": "dft", "known_error": "In our tests on 39 superconductors it gave 0.3 to 5.5 times the measured transition temperature, and typically 1.3 times, on 20 its λ was typically 1.5 times the value inferred from experiment, and a few metals that hardly superconduct, or don't, got transitions of up to 12 K."}, "notes": ["The mesh of phonons stands for a supercell 12 Å wide. The electrons' smearing of 0.4 eV, with which the phonons were calculated, can hide a weak charge-density wave. For the sums over the Fermi surface, the phonons and their coupling were interpolated onto a much denser mesh.", "A transition temperature of zero means that none was found down to 0.1 K."], "structure": {"cell": {"a": 4.386, "c": 10.506}, "sites": [["Sr", "2a", 0, 0, 0], ["Ag", "4d", 0, 0.5, 0.25], ["Si", "4e", 0, 0, 0.3891]], "relaxed_in": "r²SCAN", "starting_structure": "a measured one from the Crystallography Open Database"}, "values": {"electron_phonon_coupling_lambda": 0.26, "lambda_by_the_element_that_moves": {"Sr": 0.03, "Ag": 0.1, "Si": 0.13}, "three_lowest_branches_share_of_lambda_percent": 21, "most_strongly_coupled_share_of_the_zone_that_gives_half_of_lambda_percent": 45, "superconducting_temperature_K": 0.0, "superconducting_temperature_at_other_mu_star_K": {"0.10": 0, "0.16": 0}, "superconducting_temperature_anisotropic_K": 0.0, "sommerfeld_coefficient_with_phonon_enhancement_mJ_per_K2_per_mol_of_formula_units": 4.1, "states_of_both_spins_at_fermi_level_per_eV_per_atom": 0.28, "plasma_energy_eV": 5.4, "root_mean_square_fermi_speed_1e6_m_per_s": 0.9, "coupling_weighted_logarithmic_mean_phonon_energy_meV": 18, "coupling_weighted_root_mean_square_phonon_energy_meV": 24, "lambda_times_mean_square_phonon_energy_meV2": 150, "phonon_energy_below_which_half_of_lambda_lies_meV": 25, "highest_phonon_energy_meV": 51}, "ground_state": {"method": "r²SCAN", "program": "dft", "energy_above_hull_meV_per_atom": 9, "magnetic_order": "none"}, "notes_on_the_results": {"notes": ["With an eighth of the points on the mesh for the Fermi surface, λ comes out within 1%. The full mesh's density of states is within 3% of the converged one. The phonons' own mesh wasn't refined. At q = (0.5, 0, 0.5) in the reciprocal axes of the cell that is given, where a distortion would double the primitive cell, the phonons are merely interpolated, so an instability there could be missed."]}, "run_times": {"this_property": ["r²SCAN single point, 2 runs (5 atoms): 4 s (128 k-points) and 14 s (864 k-points) on 4 vCPUs (Intel Xeon).", "r²SCAN relaxation (5 atoms, 400 k-points, 5 steps): 7 s on 4 vCPUs (AMD EPYC 9R45).", "r²SCAN relaxation (5 atoms, 864 k-points, 5 steps): 6 s on 16 vCPUs (AMD EPYC).", "r²SCAN DFPT electron–phonon coupling with its ground state, Boltzmann resistivity and Eliashberg equations (5 atoms, 432 k-points, 16-point q-mesh, 8,192-point fine k- and q-mesh): 35 min on 16 vCPUs (AMD EPYC).", "Together these used 9.5 vCPU-hours."]}}